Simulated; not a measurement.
{"title": "On α-AlF₃(01-12) at its fivefold site, B(CH₃)₃ hands one CH₃ to one Al atom, and leaves with one of the surface's halogen atoms", "sort": "barrier of a ligand exchange", "process": "A model of a step in thermal atomic layer etching. Materials and reagents are varied systematically, so this pair needn't be a known or workable etch.", "equation": "F* + B(CH₃)₃ → CH₃* + BF(CH₃)₂", "notation": "A star marks what is bound to the surface. Each gas is the one written molecule, though some would condense or form dimers, as those of Al and Ga do strongly.", "surface": "α-AlF₃(01-12) at its fivefold site. The reacting atom is one of the top Al atoms, chosen for its low coordination. It starts with 5 F as neighbours, of which no F is terminal. Only paths that hand the ligand to that atom were searched.", "series": [{"series": "On fluorides and fluorinated surfaces, B(CH₃)₃ hands one CH₃ to a metal atom, and leaves with one of the surface's halogen atoms", "what_changes": "the surface", "here": "α-AlF₃(01-12) at its fivefold site"}, {"series": "On surfaces of AlF₃, B(CH₃)₃ hands one CH₃ to a metal atom, and leaves with one of the surface's halogen atoms", "what_changes": "the face or the site", "here": "α-AlF₃(01-12) at its fivefold site"}, {"series": "On the fivefold site of the (01-12) face of a trifluoride of corner-sharing octahedra, B(CH₃)₃ hands one CH₃ to a metal atom, and leaves with one of the surface's halogen atoms", "what_changes": "the compound", "here": "AlF₃"}, {"series": "On α-AlF₃(01-12) at its fivefold site, a reagent hands one CH₃ to one Al atom, and leaves with one of the surface's halogen atoms", "what_changes": "the reagent", "here": "B(CH₃)₃"}, {"series": "On α-AlF₃(01-12) at its fivefold site, M(CH₃)₃ hands one CH₃ to one Al atom, and leaves with one of the surface's halogen atoms", "what_changes": "the central atom M", "here": "B"}, {"series": "On α-AlF₃(01-12) at its fivefold site, BL₃ hands one L to one Al atom, and leaves with one of the surface's halogen atoms", "what_changes": "the ligand L", "here": "CH₃"}], "method": {"slab": "The slab was cut from the crystal, at r²SCAN+rVV10's lattice, as a stoichiometric and nonpolar one whose ending the learned potential PET-MAD chose. Both its sides were relaxed in r²SCAN+rVV10 before its lowest atoms were held. For this record DFT relaxed all but the 56 held atoms of the slab's 192 (Al₄₈F₁₄₄), in a periodic cell of 13.87 by 13.87 Å at 88° (1.92 nm²) that is 27.5 Å high.", "dft": "Plane-wave PAW DFT, with a cutoff of 570 eV (around which the plane waves fade out), the Γ point alone, Gaussian smearing of 0.02 eV and a dipole correction. Each gas is one molecule in a box, at the same cutoff. Structures were converged on r²SCAN+rVV10's own forces, to 0.03 eV/Å unless a doubt says otherwise, by our optimiser, in which a learned potential only chooses the next point. Each energy is then a single point with a search for lower electronic states, magnetic ones included. The values in HSE06-D3(BJ), rev-vdW-DF2, RPBE and ωB97M-V are such single points on r²SCAN+rVV10's structures, and not those methods' own minima or saddles. RPBE has no dispersion term, so can put a state that dispersion binds, as it does a large adsorbed molecule, far too high.", "search": "Paths were searched with the potential PET-MAD (PET-MAD-S 1.6, learned from r²SCAN without spin), with D3(BJ) added. From 48 choices of reacting atoms it relaxed 205 poses with the bonds half made, tried to climb from 38 of them to saddles, and drove the bonds from 20 other starts, and found 55 paths, repeats included. The choices were of these sorts: B goes to a terminal F that isn't bonded to that Al atom; B goes to a bridging F of the same Al atom; B goes to a bridging F that isn't bonded to that Al atom. 3 of the lowest paths were then tried in DFT. The record gives one that runs downhill from the gas if there is one, and otherwise the lowest, preferring those without side reactions. Each saddle has a negative curvature in DFT, and was followed down on both sides. A lower path, or another reaction altogether, may exist. Any barrier between the gas and the path's start wasn't searched for in DFT. Where a path's products lie above its saddle, it was ranked mostly by their energy in the potential. The potential also searched for deeper bound states, from about 30 starts in which the ligand had already passed. In r²SCAN+rVV10, none had a rise to the products over 0.1 eV above the path's largest.", "zero_point_terms": "They are harmonic, from the vibrations of 15 atoms at and around the reacting bonds, with all the others held. None is given for a value whose free molecule isn't wholly among those atoms.", "warnings": "The optimiser's points go through the program's interface for dynamics, which can warn of a trajectory's energy whenever the search jumps to an unrelated structure. A real change of electronic state at a given structure shows against its single point, and is then listed as a doubt."}, "known_errors": ["This sort missed our check against the temperatures at which chlorosilanes begin to exchange Cl for F on fluoride powders, which tests only an order. Over 14 cases, the path's highest point over the free reagent in r²SCAN+rVV10 put 16 of 22 like pairs (73%) in the measured order, where the mark was 75% and chance gives 50%. No other reagent or sort of surface was tested. Si(CH₃)₄, which doesn't react, lay above SiCl₄ on 5 of the 5 fluorides that have both values, where the mark was 5 of 6. No single step's measured barrier was found.", "A search with twice the effort and another seed led DFT to a highest saddle or a product over 0.1 eV lower in 8 of 28 repeated cases (by up to 1.19 eV), and to another sort of outcome in 3. On bare oxides alone, it found a lower one in 4 of 7. A finer k-mesh changed 14 cases' energies by 0.003 eV on average (0.4% of their mean size), and by at most 0.01.", "Molecules and crystals passed our check of the changes between like cases, against measured or tabulated enthalpies, which include the vibrations that these energies lack. r²SCAN+rVV10's mean errors, with their shares of the enthalpies' mean size, were 0.17 eV (5%) for 19 sublimations of halides, 0.10 eV (9%) for 13 gaseous dimers and adducts, 0.31 eV (33%) for 9 gas reactions that each exchange two to four F for Cl (half of it from InF₃ alone) and 0.33 eV (35%) for 4 reactions that form gaseous acetylacetonates. In the first two groups its values mostly lie above the enthalpies. On r²SCAN+rVV10's structures the four shares were 4, 8, 50 and 52% in HSE06-D3(BJ); 11, 10, 39 and 46% in rev-vdW-DF2; 43, 42, 41 and 53% in RPBE; 4, 5, 35 and 24% in ωB97M-V.", "Energies are electronic ones, extrapolated to no smearing, with no zero-point, thermal or entropy terms and no spin–orbit coupling. They hold for this slab and coverage, and the slab's size wasn't varied for this case."], "reacting_bonds": {"site_and_mechanism": "B goes to a terminal F that isn't bonded to that Al atom", "bonds_to_form": ["C194–Al16", "B193–F178"], "bonds_to_break": ["B193–C194"]}, "outcome": "One saddle was found on the path. The step's largest rise is from the path's start to the products apart.", "values": [{"quantity": "barrier", "definition": "The energy of the saddle less that of the path's start.", "eV": {"r²SCAN+rVV10": 0.67, "HSE06-D3(BJ)": 0.67, "rev-vdW-DF2": 0.66, "RPBE": 0.81, "ωB97M-V": 0.7}, "agreement": "The slab's 4 methods with dispersion span 0.04 eV, or 6% of r²SCAN+rVV10's value.", "zero_point_term_to_add_eV": {"r²SCAN+rVV10": -0.03}}, {"quantity": "saddle's energy from the gas", "definition": "The energy of the saddle less that of the reactants apart. It's negative where the saddle lies below the gas's level.", "eV": {"r²SCAN+rVV10": -0.07, "HSE06-D3(BJ)": 0.04, "rev-vdW-DF2": 0.11, "RPBE": 1.06, "ωB97M-V": 0.0}, "agreement": "The slab's 4 methods with dispersion disagree on the sign, and span 0.18 eV. RPBE, without dispersion, has the opposite sign to r²SCAN+rVV10."}, {"quantity": "reverse barrier", "definition": "The energy of the saddle less that of the path's end.", "eV": {"r²SCAN+rVV10": 0.1, "HSE06-D3(BJ)": 0.08, "rev-vdW-DF2": 0.11, "RPBE": 0.17, "ωB97M-V": 0.17}, "agreement": "The slab's 4 methods with dispersion span 0.09 eV.", "zero_point_term_to_add_eV": {"r²SCAN+rVV10": 0.0}}, {"quantity": "largest rise", "definition": "Each method's own largest rise from one state to a later one, between the reactants and the products, among the states that it calculated. In r²SCAN+rVV10 it's from the path's start to the products apart.", "eV": {"r²SCAN+rVV10": 1.99, "HSE06-D3(BJ)": 1.84, "rev-vdW-DF2": 1.71, "RPBE": 1.26, "ωB97M-V": 1.9}, "agreement": "The slab's 4 methods with dispersion span 0.28 eV, or 14% of r²SCAN+rVV10's value."}, {"quantity": "adsorption energy", "definition": "The energy of the path's start less that of the reactants apart. It's negative where the gas binds, before it reacts. Only places near the reacting sites were searched.", "eV": {"r²SCAN+rVV10": -0.74, "HSE06-D3(BJ)": -0.63, "rev-vdW-DF2": -0.55, "RPBE": 0.25, "ωB97M-V": -0.71}, "agreement": "The slab's 4 methods with dispersion agree on the sign, and span 0.19 eV, or 26% of r²SCAN+rVV10's value. RPBE, without dispersion, has the opposite sign to r²SCAN+rVV10."}, {"quantity": "reaction energy", "definition": "The energy of the products apart less that of the reactants apart. It's negative where the step releases energy. The surface after was relaxed from this path's end, and may not be in its lowest form.", "eV": {"r²SCAN+rVV10": 1.25, "HSE06-D3(BJ)": 1.21, "rev-vdW-DF2": 1.16, "RPBE": 1.26, "ωB97M-V": 1.19}, "agreement": "The slab's 4 methods with dispersion agree on the sign, and span 0.09 eV, or 7% of r²SCAN+rVV10's value. RPBE, without dispersion, has the same sign as r²SCAN+rVV10."}, {"quantity": "reaction energy before anything leaves", "definition": "The energy of the path's end less that of the reactants apart.", "eV": {"r²SCAN+rVV10": -0.17, "HSE06-D3(BJ)": -0.04, "rev-vdW-DF2": 0.0, "RPBE": 0.89, "ωB97M-V": -0.18}, "agreement": "The slab's 4 methods with dispersion span 0.18 eV, or 106% of r²SCAN+rVV10's value. RPBE, without dispersion, has the opposite sign to r²SCAN+rVV10."}, {"quantity": "desorption energy of what leaves", "definition": "The energy of the products apart less that of the path's end. It includes the surface's relaxation afterwards, and no barrier to it was searched for.", "eV": {"r²SCAN+rVV10": 1.42, "HSE06-D3(BJ)": 1.25, "rev-vdW-DF2": 1.16, "RPBE": 0.38, "ωB97M-V": 1.37}, "agreement": "The slab's 4 methods with dispersion agree on the sign, and span 0.26 eV, or 18% of r²SCAN+rVV10's value. RPBE, without dispersion, has the same sign as r²SCAN+rVV10."}], "rate_constants": {"about": "log₁₀ of rates in s⁻¹ over one saddle at one site, by harmonic transition-state theory. Each takes its method's energies, and r²SCAN+rVV10's quantum vibrations of the atoms that the zero-point terms cover, with those under 50 cm⁻¹ raised to that. The spread is that of the methods with dispersion. It isn't the whole error, since tunnelling, other paths, anharmonic motion and the other atoms' entropy are left out. None is given where a barrier is too low for the theory, or from a molecule that the method binds by under 3kT. They haven't been checked against measurements, and aren't rates of growth or etching.", "tables": [{"of": "From the path's start over the saddle. The molecule can desorb instead, so this doesn't rank gases by how readily they react. The products lie above this saddle, so the whole step can be far slower.", "rates": [{"celsius": 150, "log10_per_second": {"r²SCAN+rVV10": 4.8, "HSE06-D3(BJ)": 4.8, "rev-vdW-DF2": 4.9, "RPBE": null, "ωB97M-V": 4.4}, "spread_in_decades": 0.5}, {"celsius": 250, "log10_per_second": {"r²SCAN+rVV10": 6.3, "HSE06-D3(BJ)": 6.3, "rev-vdW-DF2": 6.3, "RPBE": null, "ωB97M-V": 5.9}, "spread_in_decades": 0.4}, {"celsius": 350, "log10_per_second": {"r²SCAN+rVV10": 7.3, "HSE06-D3(BJ)": 7.3, "rev-vdW-DF2": 7.3, "RPBE": null, "ωB97M-V": 7.0}, "spread_in_decades": 0.3}]}, {"of": "Backwards from the path's end over the saddle. The molecule can desorb instead, so this doesn't rank gases by how readily they react.", "rates": [{"celsius": 150, "log10_per_second": {"r²SCAN+rVV10": 11.2, "HSE06-D3(BJ)": 11.4, "rev-vdW-DF2": 11.0, "RPBE": 10.3, "ωB97M-V": 10.3}, "spread_in_decades": 1.1}, {"celsius": 250, "log10_per_second": {"r²SCAN+rVV10": 11.4, "HSE06-D3(BJ)": 11.6, "rev-vdW-DF2": 11.3, "RPBE": 10.7, "ωB97M-V": 10.7}, "spread_in_decades": 0.9}, {"celsius": 350, "log10_per_second": {"r²SCAN+rVV10": 11.6, "HSE06-D3(BJ)": 11.7, "rev-vdW-DF2": 11.5, "RPBE": 11.0, "ωB97M-V": 11.0}, "spread_in_decades": 0.7}]}]}, "states": {"about": "All of these are r²SCAN+rVV10's, unless a key names another method. An atom's number is its place in the cell, and a bonded neighbour is any atom within about 1.3 times the sum of the covalent radii, which at a saddle can be a mere contact. Energies count from the surface before the step, with any arriving gas far away. An imaginary wavenumber is from DFT's curvature along a direction that the optimiser's model gave, so its size is a lower limit. Stiff vibrations are the harmonic ones above 1300 cm⁻¹, of the atoms around the reacting bonds alone. A slab's gap and edges are those of the whole thin slab at its k-points, surface states and underside included, so they aren't the material's own. Where a molecule has no bound empty level, its LUMO is a state of its box. The dipole is the whole cell's, and is positive where its positive end is on top.", "in_order": [{"state": "the surface before the step", "is": "a minimum", "bonded_neighbours_Å": {"Al16": "F102 1.73, F103 1.75, F101 1.76, F100 1.76, F104 1.76", "F178": "Al18 1.66"}, "bader_charges_e": {"Al16": 2.66, "F178": -0.87}, "gap_eV": {"r²SCAN+rVV10": 6.76, "HSE06-D3(BJ)": 8.19}, "band_edges_from_the_vacuum_eV": {"r²SCAN+rVV10": {"highest_filled": -10.18, "lowest_empty": -3.42}, "HSE06-D3(BJ)": {"highest_filled": -11.36, "lowest_empty": -3.17}}, "dipole_e_Å": 0.0}, {"state": "the arriving gas", "is": "a molecule of BC₃H₉", "lengths_Å": {"B193–C194": 1.57}, "stiff_vibrations_per_cm": [1314, 1449, 1465, 3001, 3056, 3098], "bonded_neighbours_Å": {"B193": "C202 1.57, C194 1.57, C198 1.57", "C194": "H195 1.09, H196 1.09, H197 1.10, B193 1.57"}, "bader_charges_e": {"B193": 2.08, "C194": -0.67}, "homo_lumo_gap_eV": {"r²SCAN+rVV10": 6.66, "HSE06-D3(BJ)": 7.56}}, {"state": "the path's start", "is": "a minimum", "energy_eV": -0.74, "lengths_Å": {"C194–Al16": 2.57, "B193–F178": 2.47, "B193–C194": 1.6}, "stiff_vibrations_per_cm": [1439, 1484, 2964, 3083, 3141], "bonded_neighbours_Å": {"Al16": "F101 1.77, F103 1.77, F100 1.78, F102 1.79, F104 1.79, H195 2.03", "F178": "Al18 1.68", "B193": "C198 1.56, C202 1.57, C194 1.60", "C194": "H196 1.09, H197 1.09, H195 1.10, B193 1.60"}, "bader_charges_e": {"Al16": 2.65, "F178": -0.87, "B193": 2.08, "C194": -0.64, "sum over the atoms from the gas": 0.05}, "gap_eV": {"r²SCAN+rVV10": 5.03, "HSE06-D3(BJ)": 5.98}, "dipole_e_Å": 0.44, "other_bonds_since_the_reactants": "Al16–H195 formed"}, {"state": "the saddle", "is": "a saddle", "energy_eV": -0.07, "lengths_Å": {"C194–Al16": 2.03, "B193–F178": 1.6, "B193–C194": 2.06}, "angles_deg": {"B193–C194–Al16": 132, "C194–B193–F178": 95}, "imaginary_wavenumber_per_cm": 169, "stiff_vibrations_per_cm": [1405, 1456, 3024, 3182, 3239], "bonded_neighbours_Å": {"Al16": "F101 1.80, F100 1.82, F103 1.82, F102 1.88, F104 1.88, C194 2.03", "F178": "B193 1.60, Al18 1.79", "B193": "C202 1.56, C198 1.57, F178 1.60", "C194": "H195 1.08, H197 1.08, H196 1.09, Al16 2.03"}, "bader_charges_e": {"Al16": 2.61, "F178": -0.88, "B193": 2.04, "C194": -0.71}, "gap_eV": {"r²SCAN+rVV10": 4.93, "HSE06-D3(BJ)": 5.81}, "dipole_e_Å": 0.73}, {"state": "the path's end", "is": "a minimum", "energy_eV": -0.17, "lengths_Å": {"C194–Al16": 1.97, "B193–F178": 1.44, "B193–C194": 3.0}, "stiff_vibrations_per_cm": [1348, 1453, 1463, 2981, 3071, 3093], "bonded_neighbours_Å": {"Al16": "F101 1.82, F103 1.83, F100 1.84, F104 1.91, F102 1.94, C194 1.97", "F178": "B193 1.44, Al18 1.86", "B193": "F178 1.44, C202 1.53, C198 1.54", "C194": "H195 1.09, H197 1.09, H196 1.10, Al16 1.97"}, "bader_charges_e": {"Al16": 2.6, "F178": -0.88, "B193": 2.19, "C194": -0.66}, "gap_eV": {"r²SCAN+rVV10": 4.48, "HSE06-D3(BJ)": 5.41}, "dipole_e_Å": 1.03}, {"state": "the surface after the step", "is": "a minimum", "lengths_Å": {"C194–Al16": 1.96}, "stiff_vibrations_per_cm": [1449, 1456, 2997, 3058, 3086], "bonded_neighbours_Å": {"Al16": "F101 1.81, F103 1.82, F100 1.84, F104 1.96, F102 1.96, C194 1.96", "C194": "H197 1.09, H195 1.10, H196 1.10, Al16 1.96"}, "bader_charges_e": {"Al16": 2.59, "C194": -0.7}, "gap_eV": {"r²SCAN+rVV10": 4.05, "HSE06-D3(BJ)": 4.98}, "band_edges_from_the_vacuum_eV": {"r²SCAN+rVV10": {"highest_filled": -7.45, "lowest_empty": -3.4}, "HSE06-D3(BJ)": {"highest_filled": -8.15, "lowest_empty": -3.17}}, "dipole_e_Å": 0.25}, {"state": "the leaving gas", "is": "a molecule of BC₂H₆F", "lengths_Å": {"B193–F178": 1.34}, "stiff_vibrations_per_cm": [1310], "bonded_neighbours_Å": {"F178": "B193 1.34", "B193": "F178 1.34, C202 1.56, C198 1.56"}, "bader_charges_e": {"F178": -0.85, "B193": 2.21}, "homo_lumo_gap_eV": {"r²SCAN+rVV10": 6.98, "HSE06-D3(BJ)": 7.78}}]}, "structures": {"about": "Positions in Å of the reacting groups and the atoms that hold them, with the vacuum along +z. The minima and saddles are r²SCAN+rVV10's. The slab is periodic in its plane, so two bonded atoms may be printed a cell apart.", "the path's start": "Al16 10.97 3.84 14.66; Al18 10.83 0.38 14.89; F100 12.71 4.12 14.36; F101 10.78 5.54 15.11; F102 10.58 4.16 12.95; F103 9.26 3.51 15.00; F104 11.22 2.09 14.38; F178 10.54 0.78 16.49; B193 11.51 2.27 18.22; C194 11.31 3.47 17.18; H195 11.93 3.18 16.32; H196 10.25 3.64 16.99; H197 11.76 4.39 17.56; C198 10.38 2.02 19.27; H199 10.50 1.09 19.83; H200 10.42 2.84 20.00; H201 9.38 2.06 18.84; C202 12.88 1.53 18.30; H203 13.30 1.62 19.31; H204 12.73 0.45 18.16; H205 13.65 1.88 17.61", "the saddle": "Al16 11.01 3.83 14.81; Al18 10.86 0.35 14.82; F100 12.74 4.11 14.33; F101 10.75 5.59 15.07; F102 10.62 4.11 13.00; F103 9.22 3.51 14.96; F104 11.19 2.02 14.35; F178 10.63 0.69 16.56; B193 10.78 1.65 17.83; C194 11.36 3.29 16.74; H195 12.23 2.66 16.64; H196 10.35 2.87 16.80; H197 11.51 4.07 17.49; C198 9.34 1.81 18.45; H199 9.04 0.87 18.92; H200 9.36 2.57 19.24; H201 8.56 2.11 17.75; C202 12.03 1.20 18.65; H203 12.30 1.96 19.38; H204 11.79 0.29 19.21; H205 12.91 1.00 18.04", "the path's end": "Al16 11.01 3.83 14.91; Al18 10.87 0.33 14.79; F100 12.74 4.10 14.36; F101 10.70 5.62 15.02; F102 10.63 4.07 13.03; F103 9.21 3.49 14.99; F104 11.19 2.00 14.41; F178 10.72 0.62 16.62; B193 10.20 0.99 17.91; C194 11.36 3.54 16.83; H195 12.12 2.79 17.05; H196 10.43 3.28 17.37; H197 11.72 4.45 17.31; C198 8.68 1.20 17.95; H199 8.16 0.28 17.64; H200 8.32 1.45 18.94; H201 8.35 2.00 17.27; C202 11.23 0.91 19.05; H203 11.15 1.79 19.69; H204 10.97 0.05 19.69; H205 12.26 0.80 18.73"}, "run_times": ["search for a molecule's low forms with the learned potential OrbMol-v2, 2 runs (10 to 13 atoms): 18 to 21 s each on 8 vCPUs (AMD EPYC).", "search for the step's paths with the learned potential PET-MAD and D3(BJ) (205 atoms): 5,660 s on 16 vCPUs (Intel Xeon).", "r²SCAN+rVV10 relaxation, with the learned potential PET-MAD choosing the steps, 12 runs (192 to 205 atoms): 77 to 963 s each on 16 vCPUs (AMD EPYC, Intel Xeon).", "r²SCAN+rVV10 single point, with a search for lower electronic states, 15 runs (192 to 205 atoms): 75 to 372 s each on 16 vCPUs (AMD EPYC, Intel Xeon).", "r²SCAN+rVV10 relaxation of a molecule in the DFT code, with the learned potential PET-MAD choosing the steps, 3 runs (10 to 13 atoms): 43 to 85 s each on 8 vCPUs (AMD EPYC, Intel Xeon).", "r²SCAN+rVV10 single point of a molecule in the DFT code, with a search for lower electronic states, 5 runs (10 to 13 atoms): 36 to 61 s each on 8 vCPUs (AMD EPYC, Intel Xeon).", "r²SCAN+rVV10 search for saddles and their ends in the DFT code, with the learned potential PET-MAD choosing the steps (205 atoms): 2,660 s on 16 vCPUs (AMD EPYC).", "rev-vdW-DF2 single point of a molecule in the DFT code, with a search for lower electronic states, 4 runs (10 to 13 atoms): 19 to 44 s each on 8 vCPUs (AMD EPYC).", "RPBE single point of a molecule in the DFT code, with a search for lower electronic states, 4 runs (10 to 13 atoms): 9 to 26 s each on 8 vCPUs (AMD EPYC, AMD EPYC 9755).", "HSE06-D3(BJ) single point of a molecule in the DFT code, with a search for lower electronic states, 4 runs (10 to 13 atoms): 22 to 54 s each on 8 vCPUs (AMD EPYC).", "ωB97M-V single point of a molecule in the DFT code, with a search for lower electronic states, 2 runs (10 to 13 atoms): 58 to 132 s each on 8 vCPUs (AMD EPYC, AMD EPYC 9755).", "rev-vdW-DF2 single point, with a search for lower electronic states, 3 runs (192 to 195 atoms): 48 to 75 s each on 16 vCPUs (AMD EPYC).", "RPBE single point, with a search for lower electronic states, 3 runs (192 to 195 atoms): 39 to 53 s each on 16 vCPUs (AMD EPYC).", "HSE06-D3(BJ) single point, with a search for lower electronic states (192 atoms): 21 s on one H100.", "ωB97M-V single point, with a search for lower electronic states, 3 runs (192 to 195 atoms): 36 to 50 s each on one H200.", "rev-vdW-DF2 single points on 4 structures in the DFT code, with a search for lower electronic states (205 atoms): 1,069 s on 16 vCPUs (Intel Xeon).", "RPBE single points on 4 structures in the DFT code, with a search for lower electronic states (205 atoms): 303 s on 16 vCPUs (AMD EPYC).", "HSE06-D3(BJ) single points on 4 structures in the DFT code, with a search for lower electronic states (205 atoms): 87 s on one H100.", "ωB97M-V single points on 4 structures in the DFT code, with a search for lower electronic states (205 atoms): 189 s on one H100.", "r²SCAN+rVV10 force constants by finite differences in the DFT code, 5 runs (192 to 205 atoms): 507 to 2,426 s each on 16 vCPUs (AMD EPYC, Intel Xeon, Intel Xeon 6975P-C).", "r²SCAN+rVV10 force constants by finite differences in the DFT code, 2 runs (10 to 13 atoms): 171 to 210 s each on 8 vCPUs (AMD EPYC, AMD EPYC 9755).", "search for bound states with the learned potential PET-MAD and D3(BJ) (205 atoms): 437 s on 16 vCPUs (Intel Xeon).", "HSE06-D3(BJ) single point, with a search for lower electronic states, 2 runs (192 to 195 atoms): 16 to 19 s each on one H200.", "search for low forms with the learned potential PET-MAD and D3(BJ) (195 atoms): 1,954 s on 16 vCPUs (Intel Xeon).", "r²SCAN+rVV10 relaxation of a molecule in the DFT code, with the learned potential OrbMol-v2 choosing the steps, 2 runs (10 to 13 atoms): 19 to 30 s each on 16 vCPUs (AMD EPYC).", "a run of the DFT code that needed more memory, 2 runs (10 to 13 atoms): 47 to 98 s each on 8 vCPUs (AMD EPYC).", "ωB97M-V single point of a molecule in the DFT code, with a search for lower electronic states, 2 runs (10 to 13 atoms): 16 to 26 s each on one H200."]}